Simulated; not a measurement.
{"step": "CH3C(C)OH* → CH2C(C)OH* + H*", "face": "Ir(100)", "about": "Part of a network of reactions for the thermal atomic layer deposition of Ir on itself. The slab was cut from the crystal at rev-vdW-DF2's lattice (a = 3.859 Å), and is 7.7 Å thick, with its lowest 60% of atoms held. In rev-vdW-DF2 its surface energy is 22% above that of the lowest face that was tried, (111). In rev-vdW-DF2's tests of this slab with Cl, CO and an adatom, a finer k-mesh than the energies' moved an energy of adsorption by up to 0.009 eV (0.5%), a wider cell (where the site was the same) by 0.02 eV (0.9%), and more held layers by 0.06 eV (3.3%), where the percentages are of those energies' mean size. This face is as it was cut. A real clean Ir(100) takes on a denser, nearly hexagonal top layer, which many adsorbates undo, and which wasn't calculated.", "method": "Plane-wave PAW DFT in our DFT code. rev-vdW-DF2 made the structures and vibrations, from starts that learned potentials proposed, and r²SCAN+rVV10, optB88-vdW and RPBE are single points on those structures. optB88-vdW is close kin to rev-vdW-DF2, so their agreement shows little, and RPBE has no dispersion, so it binds large fragments too weakly. A star marks what is adsorbed. Each fragment is alone in its cell on a clean face, where a film that grows is crowded and rough. Energies are electronic, with no zero-point energy unless they say so. The slab is Ir80, with its lowest 48 atoms held, in a cell of 1.19 nm² by 25 Å, with a dipole correction. Its k-mesh is 2×2 shifted for structures and 3×3 shifted for energies, which are extrapolated from a Gaussian smearing of 0.2 eV. Each energy had a search for lower electronic states. rev-vdW-DF2's also tested for a magnet, and the other methods have spin only where it found one. Wavenumbers are with the slab held still, so by the reduced mass the stretch of a bond to one of its atoms is too low, by up to about half where that atom is much the lighter. Reactants and products are each at their lowest found, and apart, from runs that aren't among those timed here. Atoms count as bonded within 1.22 times the sum of their covalent radii plus 0.1 Å, and hollows of different stacking aren't told apart.", "search": "The learned potential PET-MAD began 18 scans and 40 guesses with the bonds half made, and refined the lowest, which it also tried at 24 other places. Another learned potential climbed from 32 copies of the lowest tops. DFT tried 3 of the lowest paths, and a lower one may exist. Moves between sites and conformers are taken to be faster than the step. One calculator jumped between all these structures, which is the likely cause of any warning on its trajectory's energy.", "known_errors": ["Against 15 barriers of small molecules on Ru, Rh, Ir and NiAl, derived from measurements (three are those of functionals that match molecular beams, one of them RPBE), the mean absolute error was 0.41 eV (46% of the mean size) in rev-vdW-DF2, 0.50 (55%) in r²SCAN+rVV10, 0.35 (39%) in optB88-vdW and 0.16 (18%) in RPBE. On average rev-vdW-DF2 put the 7 from the gas 0.56 eV (77%) too low, the 5 splittings on the surface 0.29 eV (31%) too low and the 3 recombinations 0.28 eV (22%) too high. In rev-vdW-DF2, 29 differences between them of over 0.2 eV (0.87 on average) were 58% off, and 86% had the right sign. So rev-vdW-DF2 missed our pass mark (0.2 eV and 25%, with differences under 50% off and 85% right in sign). RPBE met it. Trends between faces are barely tested. No measured case had a halogen, a precursor or a large ligand, or was on Mo or a silicide.", "A random 162 steps were searched again on PET-MAD alone, about three times as hard and from another seed. In rev-vdW-DF2 its top was over 0.1 eV lower (about 14% of a typical barrier) in 24, and that much higher in 11. Only 10 of the lower ones were converged saddles that lead to the products, and those were at most 0.5 eV lower.", "As a test of the program alone, VASP made r²SCAN+rVV10 single points on the same structures for 1099 steps of smaller fragments without spin. Its barriers differed from our DFT code's by a mean 0.004 eV (0.6% of their mean size), and by at most 0.03."], "outcome": "The top is a saddle that was converged on DFT's forces, with a negative curvature along its mode. DFT relaxations from its two sides gave the structures before and after it. Those could stop at 0.05 eV/Å, so either may be a shelf and no true minimum.", "top_above_the_reactants_eV": {"rev-vdW-DF2": 0.96, "r²SCAN+rVV10": 0.92, "optB88-vdW": 1.06, "RPBE": 1.16, "range": "0.24 eV, 23% of their mean size (0.14 eV without RPBE)"}, "reaction_energy_eV": {"rev-vdW-DF2": 0.04, "r²SCAN+rVV10": -0.1, "optB88-vdW": 0.1, "RPBE": 0.25, "range": "0.35 eV, 286% of their mean size (0.20 eV without RPBE)", "signs": "differ"}, "rates": {"about": "By transition-state theory, at kT/h over the highest in free energy of the top and the two sides, with no tunnelling, diffusion or count of equivalent paths. Where two fragments meet, a constant is per site, and is to be multiplied by both coverages. The adsorbate's atoms vibrate harmonically on a rigid slab, with imaginary modes and those under 50 cm⁻¹ raised to that, which understates the entropy of what is loosely bound.", "°C": [200, 300, 400], "forward": {"rev-vdW-DF2_zero_point_change_to_the_top_eV": -0.15, "rev-vdW-DF2_prefactor_over_the_top_at_300_°C_per_s": "5.1e+11", "log10_rate_constant_per_s": {"rev-vdW-DF2": [3.1, 4.6, 5.7], "r²SCAN+rVV10": [3.5, 5.0, 6.0], "optB88-vdW": [1.9, 3.7, 4.9], "RPBE": [0.9, 2.8, 4.2], "range": [2.6, 2.2, 1.8], "range_without_RPBE": [1.6, 1.3, 1.1]}}, "backward": {"rev-vdW-DF2_zero_point_change_to_the_top_eV": -0.04, "rev-vdW-DF2_prefactor_over_the_top_at_300_°C_per_s": "5.1e+12", "log10_rate_constant_per_s": {"rev-vdW-DF2": [3.3, 5.0, 6.2], "r²SCAN+rVV10": [2.3, 4.1, 5.4], "optB88-vdW": [2.8, 4.5, 5.8], "RPBE": [3.3, 5.0, 6.2], "range": [1.0, 0.9, 0.8], "range_without_RPBE": [1.0, 0.9, 0.8]}}}, "in_rev-vdW-DF2": {"apart": {"CH3C(C)OH*": "C to 4 Ir", "CH2C(C)OH*": "C to 3 Ir; C to 1 Ir (×2)", "H*": "H to 2 Ir"}, "along_the_path": {"before": {"eV_against_the_top_on_the_structures_mesh": -0.92, "parting_C3–H5_Å": 1.1, "bonded": "C to 4 Ir"}, "top": {"eV_against_the_top_on_the_structures_mesh": 0.0, "parting_C3–H5_Å": 1.43, "bonded": "C to 4 Ir; C to 1 Ir (×2); H to 1 Ir"}, "after": {"eV_against_the_top_on_the_structures_mesh": -0.68, "parting_C3–H5_Å": 2.47, "bonded": "C to 3 Ir; C to 1 Ir (×2); H to 2 Ir"}}, "at_the_top": {"bonds_to_the_slab_Å": {"C1–Ir(s)": [2.01, 2.1, 2.21, 2.4], "C2–Ir(s)": [2.31], "C3–Ir(s)": [2.32], "H5–Ir(s)": [1.76]}, "own_bonds_Å": {"C1–C2": 1.43, "C2–C3": 1.49, "C3–H4": 1.1, "C3–H6": 1.1, "C2–O7": 1.36, "O7–H8": 0.98}, "bader_charge_e": -0.27, "bader_charges_e": {"C1": -0.42, "C2": 0.55, "C3": -0.11, "H4": 0.08, "H5": 0.03, "H6": 0.08, "O7": -1.05, "H8": 0.57}, "work_function_eV": {"clean": 5.81, "with_it": 5.29}, "d_band_centre_of_the_bonded_atoms_when_clean_eV": -2.02, "largest_move_of_a_slab_atom_Å": 0.15, "wavenumbers_cm-1": "811i 110 142 166 244 282 339 459 477 498 537 628 817 874 1051 1066 1122 1275 1371 1388 1566 2966 3037 3515", "structure_Å": "C1 0.00 0.00 1.05; C2 0.21 0.97 2.08; C3 -0.96 1.85 2.36; H4 -0.68 2.74 2.94; H5 -1.39 2.82 1.39; H6 -1.80 1.33 2.84; O7 1.12 0.85 3.09; H8 1.80 0.20 2.81; Ir(s) -1.46 -1.15 0.07; Ir(s) -1.55 1.59 0.13; Ir(s) 1.27 -1.19 0.05; Ir(s) 1.22 1.58 0.09"}}, "run_times": ["a search for a fragment's poses with the learned potential PET-MAD (88 atoms): 879 s on 16 vCPUs (Intel Xeon).", "a search for a step's saddles with the learned potential PET-MAD (88 atoms): 1,164 s on 16 vCPUs (AMD EPYC).", "rev-vdW-DF2 search for a saddle and its ends in our DFT code, with the learned potential PET-MAD choosing the steps, 2 runs (88 atoms): 903 to 1,463 s each on 16 vCPUs (AMD EPYC).", "rev-vdW-DF2 relaxation of a slab in our DFT code (80 atoms): 58 s on 16 vCPUs (Intel Xeon).", "rev-vdW-DF2 single point on a slab in our DFT code, with a search for lower electronic states, 3 runs (80 to 88 atoms): 29 to 853 s each on 16 vCPUs (AMD EPYC, Intel Xeon).", "r²SCAN+rVV10 single point on a slab in our DFT code, with a search for lower electronic states, 2 runs (80 to 88 atoms): 193 to 280 s each on 16 vCPUs (AMD EPYC).", "optB88-vdW single point on a slab in our DFT code, with a search for lower electronic states, 2 runs (80 to 88 atoms): 49 to 90 s each on 16 vCPUs (AMD EPYC).", "RPBE single point on a slab in our DFT code, with a search for lower electronic states, 2 runs (80 to 88 atoms): 56 to 134 s each on 16 vCPUs (AMD EPYC, Intel Xeon).", "searches for saddles and their ends with a learned potential, and not DFT (88 atoms): 24 s on one shared H100.", "rev-vdW-DF2 force constants of an adsorbate by finite differences in our DFT code, 2 runs (88 atoms): 686 to 913 s each on 16 vCPUs (AMD EPYC, Intel Xeon)."]}